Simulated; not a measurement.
{"formula": "Nd2Ti2O5S2", "space_group": "I4/mmm", "property": "point defect", "of": {"defect": "Ti vacancy"}, "method": {"name": "r²SCAN supercell at one k-point, searched from several starting structures in PBEsol, corrected for its size, and set against HSE06's band edges", "program": "VASP 6.6.1, with our DFT code for the band edges and the permittivity, and pydefect 0.10.1 for the correction"}, "notes": ["Charges from +2 to −4 were calculated, in a supercell of 99 atoms whose images lie 11.5 Å apart. There, at one mean-value k-point, away from Γ, VASP relaxed 33 defect structures with PBEsol, and then, with r²SCAN, the best at each charge that the defect held. A relaxation stops, often at its first step in the second functional, once it is predicted to gain under 4 meV more in the first or 8 meV in the second, and that gain is counted. One that runs out of steps may have up to 50 meV left. The size correction (after Kumagai and Oba) uses a static permittivity of 24 to 117 by axis.", "Aligned by the mean electrostatic potential, HSE06's valence-band top lies 0.37 eV below r²SCAN's, and its conduction-band bottom 0.45 eV above r²SCAN's, whose gap is 1.20 eV with the supercell's settings. The 4f electrons of Nd are held in the core, so any band edge, level or trapping that they would bring is left out. Unless it is said below, a deep level stays put while those edges move, so its depth changes by that edge's shift.", "At a charge of −2 or above, the vacancy's holes can bond the anions around it in many ways. So further starting structures brought those anions together, or moved one towards the empty site. The most promising new structures, if any, were also relaxed in r²SCAN, and count where it finds them clearly lower. A still lower one isn't ruled out.", "Only the nearest neighbours are listed, so longer bonds may be left out.", "The remaining notes are on the crystal's structure and ground state.", "Nd is calculated as trivalent, with its 4f electrons held in the core, so their moment and levels are left out. Its PAW file is pslibrary's, regenerated with an added f projector that was set by agreement with VASP.", "The gap in r²SCAN is typically 20 to 30% too narrow, by our tests."], "caution": "Some of these results are doubtful; see the notes after them.", "values": {"host_band_gap_eV": 2.03, "stable_charges": null, "transition_levels": [{"charges": "-2/-4", "above_valence_band_eV": null, "below_conduction_band_eV": null}], "formation_energy_with_fermi_level_at_valence_band_top_eV": {"0": 6.33, "-2": null, "-4": 7.63}, "formation_energy_with_fermi_level_in_mid_gap_eV": 3.57, "growth_for_these_energies": {"favours_the_defect": "most", "chemical_potentials_from_elements_at_0_K_eV": {"Ti": -5.37}, "in_equilibrium_with": ["elemental S", "solid NdS₂ from the Materials Project", "solid Nd₂Ti₂O₇ from the Materials Project"]}, "opposite_growth": {"chemical_potentials_from_elements_at_0_K_eV": {"Ti": -1.57}, "in_equilibrium_with": ["solid Nd₂S₃ from the Materials Project", "solid TiS from the Materials Project", "solid Nd₃Ti₃O₈S₂ (structure by analogy)"], "adds_to_formation_energy_eV": 3.8}}, "structure": {"cell": {"a": 3.847, "c": 23.306}, "sites": [["Nd", "4e", 0, 0, 0.3349], ["Ti", "4e", 0, 0, 0.0769], ["O", "2a", 0, 0, 0], ["O", "8g", 0, 0.5, 0.0958], ["S", "4e", 0, 0, 0.2032]], "relaxed_in": "r²SCAN", "starting_structure": "a measured one from the Crystallography Open Database"}, "ground_state": {"method": "r²SCAN", "program": "our DFT code", "energy_above_hull_meV_per_atom": 0, "magnetic_order_without_4f_moments": "none"}, "notes_on_the_results": {"notes": ["At a charge of −4, its 5 nearest O (at first 1.79 to 1.97 Å away) move by up to 0.3 Å outwards. At a charge of 0, one O atom nearby moves 2.7 Å, and then has 1 S at 1.59 Å, and 3 atoms have between them formed 1 O–S bond of 1.59 Å and 1 S–S bond of 2.16 Å.", "At a charge of −2 it or the atoms near it can rearrange, but the best such structure that was found misses being stable by 0.50 eV where it comes nearest: one O atom nearby moves 1.8 Å, and then has 1 S at 1.66 Å.", "The following capture's numbers are only for information, and aren't settled, since one of its two states is never stable. At a charge of −3 the defect can capture an electron from the conduction-band bottom, which frees 1.79 eV. The atoms then move, by 2.7 amu^½ Å in mass-weighted distance, and give 0.63 eV to phonons, so the emission peaks at 1.16 eV. Of that relaxation, 0.22 eV is the correction for the cell's size, mostly for the ions' polarisation beyond it. The motion and its forces are only those within the cell. By the forces that set off that motion, the phonons' mean energy is 43 meV, and so the Huang–Rhys factor is 15. That makes the band 0.39 eV wide at half its height in the cold, and 0.47 eV at 300 K. The two states' parabolas cross 0.53 eV up, which is the classical barrier to capture without light. Any error in HSE06's gap passes into these energies. This capture is at the level (−3/−4), 0.24 eV above the valence-band top and 1.79 eV below the conduction-band bottom. That isn't among the levels above, since the state at a charge of −3 misses being stable by 0.09 eV where it comes nearest. In that state the hole traps itself. 41% of its orbital is on one S, with 13% on one O and 10% on another S nearby. The first S's 5 bonds to Nd, of 2.87 to 2.97 Å, lengthen by between 0.00 and 0.09 Å, and its bond to Ti, of 3.02 Å, lengthens by 0.06 Å. Farther out, one O at 3.00 Å moves most, by 0.23 Å.", "These further numbers aren't settled. A state at a charge of −1 isn't counted, since this method can't put a further, loosely held hole on the same footing as the trapped first one. If it is counted, then by r²SCAN's own states, at +2, 0, −1, −2 and −4, without the trapped one, the metastable (−1/−2) lies 0.17 eV above the valence-band top, and (0/−4) lies 0.32 eV above the valence-band top. A carrier in a wide orbital is counted from its band edge there, and moves with it from r²SCAN to HSE06. The energy of so spread a hole depends on the cell. At its one k-point, the perfect crystal's highest filled level lies 0.12 eV below the valence-band top.", "With the Fermi level at the valence-band top, Nd on Ti's site and a distant vacancy of Nd together cost 1.5 eV less, so there this vacancy may turn into such a pair. Whether a charge more positive than −2 is stable isn't known, since that turns on an energy that this method can't give.", "These numbers aren't settled, and are only for information. The charges that came out stable are 0 and −4. With the Fermi level at the valence-band top, the formation energy came out at 7.87 eV at a charge of +2 and 7.37 eV or less at −2. A bound isn't a run's energy, but that of the next charge with a weakly bound carrier added. Counted from the valence-band top, the runs put the level (0/−4) at 0.32 eV.", "With the Fermi level at the valence-band top, the formation energy is 7.39 eV at a charge of −3. By these runs that charge is never stable.", "O₂ is taken as no richer than at 1000 K and 1 bar, and all else is at 0 K. With the Fermi level less than 0.12 eV below the conduction-band bottom its energy is below zero, so it would form until it had pushed the Fermi level back."], "on_the_method": {"known_error": "This sort of defect wasn't checked systematically, but donors' levels deeper than 0.1 eV were 0.4 eV from measured ones on average, and anion vacancies' 0.6 eV; formation energies were 0.5 eV off for Schottky and Frenkel pairs, nearly all in halides, and a like calculation of neutral oxygen vacancies was 0.8 eV off."}}, "run_times": {"this_property": ["Our DFT code, r²SCAN single point (11 atoms, 49 k-points): 8 s on 4 vCPUs (Intel Xeon).", "Our DFT code, HSE06 single point with band energies (11 atoms, 147 k-points, bands at 2 k-points): 2.1 min on 16 vCPUs (Intel Xeon).", "Our DFT code, r²SCAN single point with band energies (11 atoms, 144 k-points, bands at 4 k-points): 9 s on 4 vCPUs (Intel Xeon).", "Our DFT code, r²SCAN DFPT Γ-point phonons, permittivity and Born charges with their ground state (11 atoms, 128 k-points, 512-point k-mesh for the field's response in a reduced basis, 1,536-point k-mesh for the sum of the electric susceptibility): 11 min on 16 vCPUs (AMD EPYC).", "pydefect, finite-size charge corrections, 35 runs: 2 to 6 s each on 4 vCPUs, summing to 93 s.", "Its runs, timed or not, include those on the perfect crystal, and any on an element, but not those behind its hull of competing phases."]}}